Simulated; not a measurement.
{"material": "amorphous SiO₂/largely crystalline HfO₂ with an oxide layer of 75% Zr and 25% Ti", "family": "dipole layers between amorphous silica and largely crystalline hafnia", "design": {"dopant": "Zr", "codopant": "Ti", "share": 25}, "added_cations_1e14_per_cm2": {"Ti": 1.81, "Zr": 5.44}, "method": "Learned potentials made this structure. NEP89 quenched the two films, and PET-MAD relaxed them, and then, with every mass set to 25 u, melted the middle of the stack at 5000 K, held it at 3200 K for 4.5 ps, cooled it to 1400 K in 9 ps and then to 100 K, and relaxed it. r²SCAN at 500 eV (PAW, Γ point, dipole correction) then relaxed it for up to 12 steps, towards 0.12 eV/Å. Atoms tagged 0 stayed where the potentials put them, and those tagged 2 moved as one body. The undoped stacks' and crystalline oxides' values were calculated beforehand in the DFT code, with the same PAW files. A threshold shift is the vacuum step of a blank, which is the same stack with a layer of HfO₂, less this stack's.", "check_against_measurements": "This method missed its check: for six elements, differences between mean shifts were 0.32 V off, where 0.25 was allowed and predicting no change gives 0.44. That supports a large change's direction, and not its size. The other quantities are unchecked. Measured with Ti alone, in other stacks: about +0.25 V for 1 nm of its oxide (Maeng et al., Applied Physics Letters 96, 082905, 2010). No measured shift was compared for Zr.", "limits": "There is no silicon channel, gate metal or fixed charge, and the layer was put at the interface by hand. The potentials have no explicit long-range electrostatics. PET-MAD's energies favour large dipoles more than r²SCAN's do, so it probably exaggerates differences between layers. The slab's free faces can set its gap. The melt's height is fixed by an assumed volume for each oxide, which the added thickness mostly repeats.", "note": "This is one small glass. Its step scatters from glass to glass by 0.6 to 1.2 V, depending on the layer, so only the mean of many is a prediction. A state's shares are as the DFT code divides it among the atoms, and another division would give other shares.", "zero_of_the_shifts": "The blank only adds HfO₂ to HfO₂, which should shift nothing, yet its vacuum step lies 0.26 ± 0.05 V from that of the stack with no layer, for an unknown cause. So the zero of these shifts is unsure by about that much, and those from the blank were mostly more negative than the measured ones. This layer's mean shift is negative from the blank and positive from the stack with no layer, so the calculation doesn't show which way it moves a threshold.", "threshold_shift_of_all_cells_V": {"mean": -0.047, "standard_error": 0.061, "cells": 127, "mean_from_the_stack_with_no_layer": 0.218}, "r2SCAN": {"vacuum_step_hafnia_less_silica_eV": -2.138, "slab_gap_eV": 3.408, "highest_filled_state_shares": {"Si": 0.03, "O": 0.96, "Hf": 0.0, "Zr": 0.02, "Ti": 0.0}, "lowest_empty_state_shares": {"Si": 0.0, "O": 0.22, "Hf": 0.03, "Zr": 0.01, "Ti": 0.73}, "threshold_shift_V": 0.522, "largest_force_left_eV_per_angstrom": 0.056, "dopants": {"Ti": {"effective_coordination_number": 4.22, "oxygen_bond_angstrom": 1.866, "share_of_its_oxygens_on_Si": 0.25, "share_of_its_oxygens_on_Hf": 0.62}, "Zr": {"effective_coordination_number": 4.81, "oxygen_bond_angstrom": 2.055, "share_of_its_oxygens_on_Si": 0.54, "share_of_its_oxygens_on_Hf": 0.38}}, "Si_O_Si_bridges": 39, "oxygens_on_one_Si": 18, "O_O_bonds": 0}, "structure_from_the_learned_potentials": {"cell_angstrom": [10.5, 10.5, 29.0], "elements": "Si O Si O O O O O O Si O O O O Si Si O Si O Si O O O O Si O Si Si O O Si O O Si Si Si O O O Si O Si O O O Si Si Si Si O O O O O O O O O O O Si Si O O Si O O Si O O O O Hf O O O O O O O O O O O Hf Hf Hf O Hf O O O O O Hf Hf O O Hf O Hf O O O Hf O O O O Hf Hf O O Hf O O O O Hf Hf O O Hf Hf O O Hf O O Hf O O O Hf Hf O O O Hf O Hf O Hf O O O Zr Zr O O O Zr O Ti O O O O Zr O O Zr O O Ti O Zr O", "tags": "111010101100101011100001100001100000100110101101111001101110001000011100111121222112111212221112212122221211222122212111211211122111122112212222111111111111111111111111", "positions_angstrom": [[6.236, 9.858, 10.875], [10.448, 0.816, 10.293], [5.428, 9.281, 13.601], [9.895, 1.526, 6.17], [5.466, 2.968, 13.047], [2.95, 8.216, 5.448], [1.557, 3.26, 14.133], [3.954, 6.67, 8.873], [9.533, 9.454, 12.168], [9.986, 0.47, 11.84], [7.539, 0.433, 5.402], [5.524, 9.154, 5.373], [2.816, 8.388, 15.987], [8.316, 4.594, 7.814], [0.745, 0.21, 14.344], [4.426, 3.384, 8.696], [8.274, 9.394, 16.824], [7.249, 4.486, 9.014], [1.822, 2.553, 10.397], [0.412, 2.685, 6.713], [1.203, 8.597, 7.359], [1.874, 0.763, 8.337], [1.94, 2.366, 6.297], [7.197, 5.855, 9.911], [7.038, 6.13, 11.509], [10.326, 4.081, 6.148], [7.068, 9.426, 5.843], [8.041, 10.284, 8.443], [0.317, 2.795, 8.342], [5.186, 8.96, 10.031], [3.156, 2.823, 11.22], [9.375, 7.399, 7.394], [2.1, 6.208, 6.942], [9.219, 7.242, 5.776], [4.06, 9.236, 6.103], [2.875, 1.327, 7.148], [8.801, 1.495, 12.249], [3.12, 4.274, 8.368], [8.546, 5.795, 5.451], [5.46, 1.967, 16.484], [6.401, 9.094, 12.304], [1.636, 7.568, 6.17], [0.709, 9.045, 14.254], [5.764, 4.244, 8.343], [7.805, 3.358, 10.036], [5.036, 1.481, 12.613], [8.265, 1.59, 6.279], [4.028, 8.28, 9.141], [1.376, 7.492, 10.391], [4.445, 3.002, 10.249], [7.582, 10.042, 9.97], [0.289, 7.352, 5.243], [3.415, 0.221, 6.104], [8.271, 7.051, 11.988], [2.634, 8.483, 10.017], [9.588, 9.929, 8.107], [5.474, 6.4, 11.874], [5.778, 0.856, 11.29], [0.765, 0.748, 12.815], [7.849, 1.303, 7.857], [10.303, 8.498, 8.157], [2.657, 5.803, 8.417], [1.589, 6.058, 9.624], [7.112, 9.356, 7.475], [8.732, 4.411, 6.27], [4.313, 8.902, 7.654], [8.168, 8.371, 5.242], [0.954, 1.68, 9.352], [3.967, 8.615, 13.413], [0.042, 8.12, 9.712], [4.19, 2.051, 7.793], [7.878, 3.098, 5.777], [2.412, 7.735, 14.228], [8.859, 3.523, 17.73], [3.086, 4.252, 11.999], [1.168, 4.3, 16.607], [0.773, 4.303, 23.757], [2.596, 6.663, 18.337], [4.275, 4.303, 23.757], [0.774, 9.552, 23.758], [9.526, 1.894, 21.748], [4.228, 1.051, 20.052], [3.043, 3.693, 18.916], [7.774, 9.551, 23.757], [8.853, 9.808, 18.739], [1.577, 4.963, 18.511], [5.952, 7.411, 19.413], [4.276, 9.552, 23.758], [2.319, 7.988, 19.668], [6.025, 9.869, 21.938], [6.023, 1.896, 21.748], [9.526, 9.869, 21.937], [7.92, 5.682, 19.996], [9.443, 1.107, 17.953], [9.662, 5.413, 15.974], [2.524, 8.401, 23.328], [4.271, 7.112, 23.695], [2.458, 9.692, 18.662], [9.526, 3.152, 23.33], [4.342, 2.886, 15.771], [4.275, 5.737, 22.227], [7.777, 4.302, 23.758], [7.777, 7.11, 23.698], [4.276, 1.862, 23.705], [9.541, 6.898, 19.563], [2.524, 4.621, 21.939], [7.18, 4.77, 12.45], [4.826, 0.429, 16.637], [9.526, 4.616, 21.935], [6.025, 3.152, 23.331], [9.526, 8.401, 23.329], [8.022, 0.58, 20.173], [0.775, 7.11, 23.702], [4.276, 0.49, 22.232], [2.519, 7.147, 21.744], [0.625, 3.417, 19.564], [0.776, 1.861, 23.703], [3.124, 5.871, 13.901], [7.119, 4.467, 18.534], [8.859, 2.113, 16.191], [2.527, 1.899, 21.75], [5.784, 5.845, 14.788], [9.518, 2.296, 19.615], [2.525, 3.154, 23.332], [7.528, 3.015, 19.88], [10.223, 4.362, 11.996], [2.348, 1.931, 19.546], [6.026, 4.619, 21.94], [6.026, 7.145, 21.746], [6.153, 1.467, 19.618], [6.514, 10.353, 18.442], [0.636, 0.903, 20.129], [0.848, 6.137, 20.17], [7.776, 0.487, 22.23], [0.774, 5.739, 22.228], [2.176, 1.546, 17.522], [5.514, 5.581, 18.965], [7.775, 1.86, 23.7], [0.776, 0.489, 22.231], [10.462, 8.654, 19.204], [7.777, 5.736, 22.228], [9.528, 7.144, 21.746], [6.025, 8.402, 23.328], [2.526, 9.873, 21.941], [6.936, 1.604, 15.886], [9.169, 3.737, 15.065], [4.926, 4.968, 13.153], [2.32, 2.784, 15.88], [4.276, 8.178, 19.965], [5.839, 2.67, 17.946], [6.227, 8.756, 14.932], [1.349, 4.831, 13.056], [2.105, 0.659, 15.151], [6.857, 6.886, 15.684], [5.216, 0.392, 13.801], [1.097, 7.231, 12.004], [6.039, 7.901, 17.317], [7.87, 8.193, 19.483], [9.708, 7.732, 13.135], [10.028, 0.864, 15.178], [8.574, 6.966, 14.864], [2.928, 10.157, 16.863], [7.636, 5.666, 16.865], [0.477, 6.258, 14.385], [6.512, 9.608, 16.764], [10.165, 6.054, 17.844], [8.535, 3.399, 11.855], [3.458, 1.59, 12.212]]}, "structure_after_r2SCAN": {"cell_angstrom": [10.5, 10.5, 29.0], "elements": "Si O Si O O O O O O Si O O O O Si Si O Si O Si O O O O Si O Si Si O O Si O O Si Si Si O O O Si O Si O O O Si Si Si Si O O O O O O O O O O O Si Si O O Si O O Si O O O O Hf O O O O O O O O O O O Hf Hf Hf O Hf O O O O O Hf Hf O O Hf O Hf O O O Hf O O O O Hf Hf O O Hf O O O O Hf Hf O O Hf Hf O O Hf O O Hf O O O Hf Hf O O O Hf O Hf O Hf O O O Zr Zr O O O Zr O Ti O O O O Zr O O Zr O O Ti O Zr O", "tags": "111010101100101011100001100001100000100110101101111001101110001000011100111121222112111212221112212122221211222122212111211211122111122112212222111111111111111111111111", "positions_angstrom": [[6.254, 9.857, 10.825], [10.39, 0.843, 10.24], [5.443, 9.331, 13.503], [9.895, 1.526, 6.17], [5.605, 2.997, 12.917], [2.95, 8.216, 5.448], [1.68, 3.27, 14.122], [3.954, 6.67, 8.873], [9.507, 9.523, 12.136], [9.966, 0.532, 11.794], [7.539, 0.433, 5.402], [5.524, 9.154, 5.373], [2.861, 8.353, 15.843], [8.316, 4.594, 7.814], [0.872, 0.267, 14.207], [4.426, 3.384, 8.696], [8.374, 9.477, 16.609], [7.25, 4.504, 9.018], [1.824, 2.522, 10.402], [0.412, 2.685, 6.713], [1.203, 8.597, 7.359], [1.874, 0.763, 8.337], [1.94, 2.366, 6.297], [7.15, 5.917, 9.836], [7.025, 6.226, 11.423], [10.326, 4.081, 6.148], [7.068, 9.426, 5.843], [8.041, 10.284, 8.443], [0.317, 2.795, 8.342], [5.221, 8.934, 10.002], [3.162, 2.815, 11.202], [9.375, 7.399, 7.394], [2.1, 6.208, 6.942], [9.219, 7.242, 5.776], [4.06, 9.236, 6.103], [2.875, 1.327, 7.148], [8.8, 1.551, 12.264], [3.12, 4.274, 8.368], [8.546, 5.795, 5.451], [5.544, 2.001, 16.278], [6.451, 9.107, 12.253], [1.636, 7.568, 6.17], [0.758, 9.106, 14.152], [5.764, 4.244, 8.343], [7.811, 3.452, 10.121], [5.099, 1.52, 12.54], [8.265, 1.59, 6.279], [4.043, 8.275, 9.129], [1.4, 7.523, 10.361], [4.452, 2.984, 10.238], [7.615, 10.034, 9.966], [0.289, 7.352, 5.243], [3.415, 0.221, 6.104], [8.292, 7.124, 11.854], [2.652, 8.512, 9.994], [9.588, 9.929, 8.107], [5.45, 6.479, 11.8], [5.765, 0.846, 11.206], [0.813, 0.789, 12.679], [7.849, 1.303, 7.857], [10.303, 8.498, 8.157], [2.657, 5.803, 8.417], [1.597, 6.076, 9.624], [7.112, 9.356, 7.475], [8.732, 4.411, 6.27], [4.313, 8.902, 7.654], [8.168, 8.371, 5.242], [0.946, 1.681, 9.341], [3.984, 8.689, 13.29], [0.049, 8.132, 9.71], [4.19, 2.051, 7.793], [7.878, 3.098, 5.777], [2.429, 7.768, 14.06], [8.962, 3.689, 17.396], [3.107, 4.262, 11.942], [1.003, 4.342, 16.364], [0.909, 4.41, 23.528], [2.732, 6.615, 18.098], [4.41, 4.41, 23.528], [0.91, 9.659, 23.528], [9.662, 2.001, 21.518], [4.344, 1.228, 19.791], [2.957, 3.584, 18.036], [7.91, 9.658, 23.527], [8.98, 9.921, 18.497], [1.534, 5.055, 18.191], [6.123, 7.421, 19.237], [4.412, 9.659, 23.528], [2.484, 7.968, 19.419], [6.161, 9.976, 21.708], [6.159, 2.003, 21.518], [9.662, 9.976, 21.707], [7.992, 5.825, 19.761], [9.487, 1.259, 17.752], [9.634, 5.404, 15.8], [2.66, 8.508, 23.099], [4.407, 7.219, 23.466], [2.677, 9.684, 18.492], [9.661, 3.259, 23.1], [4.419, 2.892, 15.564], [4.411, 5.844, 21.998], [7.913, 4.409, 23.528], [7.913, 7.217, 23.468], [4.412, 1.969, 23.475], [9.649, 7.037, 19.354], [2.66, 4.728, 21.71], [7.158, 4.915, 12.424], [4.911, 0.479, 16.517], [9.661, 4.723, 21.706], [6.161, 3.258, 23.101], [9.661, 8.508, 23.099], [8.182, 0.698, 19.96], [0.911, 7.217, 23.472], [4.412, 0.597, 22.002], [2.655, 7.254, 21.514], [0.817, 3.5, 19.411], [0.911, 1.968, 23.474], [3.143, 5.916, 13.793], [7.184, 4.542, 18.307], [8.93, 2.197, 15.933], [2.662, 2.006, 21.52], [5.759, 5.879, 14.707], [9.649, 2.401, 19.415], [2.661, 3.26, 23.103], [7.687, 3.118, 19.643], [10.244, 4.398, 11.976], [2.423, 1.976, 19.24], [6.162, 4.726, 21.71], [6.162, 7.252, 21.516], [6.291, 1.567, 19.392], [6.656, 10.444, 18.266], [0.751, 0.977, 19.879], [0.96, 6.231, 19.934], [7.912, 0.594, 22.001], [0.91, 5.846, 21.998], [2.046, 1.374, 17.331], [5.582, 5.594, 18.833], [7.911, 1.967, 23.47], [0.912, 0.596, 22.001], [10.578, 8.751, 18.915], [7.913, 5.843, 21.999], [9.664, 7.251, 21.516], [6.161, 8.509, 23.098], [2.662, 9.98, 21.711], [7.022, 1.63, 15.691], [9.074, 3.796, 14.723], [4.956, 4.998, 13.042], [2.404, 2.839, 15.921], [4.422, 8.13, 19.776], [5.954, 2.747, 17.726], [6.217, 8.782, 14.836], [1.388, 4.815, 13.043], [2.263, 0.671, 14.962], [6.862, 6.95, 15.512], [5.298, 0.439, 13.735], [1.146, 7.309, 11.976], [6.147, 7.973, 17.193], [8.003, 8.329, 19.301], [9.722, 7.784, 13.027], [10.179, 0.962, 15.053], [8.556, 7.007, 14.699], [3.022, 10.129, 16.644], [7.663, 5.769, 16.723], [0.472, 6.289, 14.289], [6.606, 9.672, 16.607], [10.222, 6.156, 17.641], [8.527, 3.484, 11.971], [3.506, 1.622, 12.221]]}, "run_times": ["melt and quench of 2 cells with the learned potential PET-MAD, 64 runs (168 atoms): 2,771 to 4,837 s each on 4 vCPUs (AMD EPYC, Intel Xeon).", "r²SCAN relaxation, 128 runs (168 atoms): 106 to 725 s each on 16 vCPUs (AMD EPYC, Intel Xeon).", "HSE06 single point, 4 runs (168 atoms): 511 to 561 s each on 16 vCPUs (AMD EPYC)."]}